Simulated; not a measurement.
{"material": "amorphous SiO₂/largely crystalline HfO₂ with an oxide layer of 50% Al and 50% B", "family": "dipole layers between amorphous silica and largely crystalline hafnia", "design": {"dopant": "Al", "codopant": "B", "share": 50}, "added_cations_1e14_per_cm2": {"Al": 3.63, "B": 3.63}, "method": "Learned potentials made this structure. NEP89 quenched the two films, and PET-MAD relaxed them, and then, with every mass set to 25 u, melted the middle of the stack at 5000 K, held it at 3200 K for 4.5 ps, cooled it to 1400 K in 9 ps and then to 100 K, and relaxed it. r²SCAN at 500 eV (PAW, Γ point, dipole correction) then relaxed it for up to 12 steps, towards 0.12 eV/Å. Atoms tagged 0 stayed where the potentials put them, and those tagged 2 moved as one body. The undoped stacks' and crystalline oxides' values were calculated beforehand in the DFT code, with the same PAW files. A threshold shift is the vacuum step of a blank, which is the same stack with a layer of HfO₂, less this stack's.", "check_against_measurements": "This method missed its check: for six elements, differences between mean shifts were 0.32 V off, where 0.25 was allowed and predicting no change gives 0.44. That supports a large change's direction, and not its size. The other quantities are unchecked. Measured with Al alone, in other stacks: +40 mV for each 10¹⁴/cm² (Suarez-Segovia et al., IEEE Electron Device Letters), and +0.12 V for 0.56 nm of its oxide (Zheng et al., IEEE Transactions on Electron Devices, 2022). No measured shift was compared for B.", "limits": "There is no silicon channel, gate metal or fixed charge, and the layer was put at the interface by hand. The potentials have no explicit long-range electrostatics. PET-MAD's energies favour large dipoles more than r²SCAN's do, so it probably exaggerates differences between layers. The slab's free faces can set its gap. The melt's height is fixed by an assumed volume for each oxide, which the added thickness mostly repeats.", "note": "This is one small glass. Its step scatters from glass to glass by 0.6 to 1.2 V, depending on the layer, so only the mean of many is a prediction. A state's shares are as the DFT code divides it among the atoms, and another division would give other shares.", "zero_of_the_shifts": "The blank only adds HfO₂ to HfO₂, which should shift nothing, yet its vacuum step lies 0.26 ± 0.05 V from that of the stack with no layer, for an unknown cause. So the zero of these shifts is unsure by about that much, and those from the blank were mostly more negative than the measured ones.", "threshold_shift_of_all_cells_V": {"mean": 0.003, "standard_error": 0.094, "cells": 128, "mean_from_the_stack_with_no_layer": 0.268}, "r2SCAN": {"vacuum_step_hafnia_less_silica_eV": -1.172, "slab_gap_eV": 4.353, "highest_filled_state_shares": {"Si": 0.0, "O": 0.94, "Hf": 0.01, "Al": 0.05, "B": 0.01}, "lowest_empty_state_shares": {"Si": 0.0, "O": 0.4, "Hf": 0.6, "Al": 0.0, "B": 0.0}, "threshold_shift_V": -0.761, "largest_force_left_eV_per_angstrom": 0.089, "dopants": {"Al": {"effective_coordination_number": 4.05, "oxygen_bond_angstrom": 1.812, "share_of_its_oxygens_on_Si": 0.14, "share_of_its_oxygens_on_Hf": 0.57}, "B": {"effective_coordination_number": 2.92, "oxygen_bond_angstrom": 1.37, "share_of_its_oxygens_on_Si": 0.18, "share_of_its_oxygens_on_Hf": 0.45}}, "Si_O_Si_bridges": 46, "oxygens_on_one_Si": 4, "O_O_bonds": 0}, "structure_from_the_learned_potentials": {"cell_angstrom": [10.5, 10.5, 28.0], "elements": "Si O O O O Si Si O O O Si O Si O O Si Si O Si Si O O O O O O O Si O O Si O O O O O O O Si O Si Si O O Si O Si O O O O Si O O O O Si O O O Si O O Si O O Si O O Si Si Si O Hf Hf O O O O O O O O Hf O Hf O O O O O Hf O Hf O Hf O O O O O Hf Hf O O Hf Hf O O O O O Hf Hf O O O O Hf Hf O O O O Hf Hf O O O O Hf Hf O O Hf Hf O Hf Hf O O O Hf O O Al O B O O Al O Al B O Al O O O B O O O B", "tags": "00000101101101110010101010110010110000110110010101101101111000011010010022122212111111222121212112212111221211122211112212211211122222211221221111111111111111111111", "positions_angstrom": [[2.89, 8.423, 5.583], [7.888, 6.806, 5.932], [8.286, 2.009, 6.91], [9.665, 8.575, 5.435], [4.387, 8.602, 5.008], [8.855, 2.264, 12.005], [6.776, 9.222, 8.465], [4.078, 3.385, 9.593], [0.836, 4.731, 13.591], [8.072, 8.752, 7.601], [10.094, 8.725, 11.123], [9.621, 7.746, 9.872], [1.938, 3.24, 6.65], [7.308, 10.488, 9.342], [8.284, 6.213, 12.864], [9.074, 6.224, 9.611], [1.843, 8.073, 8.124], [3.144, 2.26, 6.171], [7.71, 7.726, 12.849], [1.388, 6.0, 6.125], [6.114, 2.105, 10.305], [4.971, 0.527, 5.418], [0.97, 8.27, 11.868], [1.742, 9.541, 5.226], [9.868, 5.314, 10.76], [8.966, 5.626, 8.12], [7.621, 5.912, 10.352], [8.441, 5.207, 11.601], [0.643, 9.047, 7.583], [0.4, 2.81, 6.346], [0.291, 1.169, 9.948], [2.182, 4.626, 5.887], [3.836, 8.328, 11.431], [5.927, 5.99, 14.587], [7.006, 9.18, 5.173], [5.868, 2.868, 5.862], [1.496, 6.551, 7.657], [10.315, 5.756, 5.828], [2.363, 7.642, 11.272], [5.967, 8.295, 9.557], [8.16, 8.385, 6.007], [6.718, 0.682, 10.695], [7.844, 1.024, 11.797], [10.125, 0.452, 5.956], [8.85, 5.644, 6.496], [1.866, 1.605, 9.99], [0.329, 9.528, 6.045], [2.124, 7.922, 9.677], [4.987, 1.571, 7.922], [9.977, 2.242, 10.863], [2.495, 6.207, 11.983], [9.874, 1.693, 6.927], [10.407, 10.2, 10.524], [5.615, 10.199, 11.332], [2.157, 7.042, 5.148], [6.309, 7.768, 12.065], [5.381, 8.613, 11.057], [2.078, 3.86, 11.189], [8.844, 8.707, 12.211], [5.635, 9.435, 7.338], [4.702, 1.822, 6.329], [6.578, 3.609, 8.224], [3.113, 8.473, 7.2], [2.188, 4.718, 12.618], [9.468, 2.101, 13.491], [1.97, 3.516, 8.235], [2.473, 3.134, 9.778], [10.328, 1.296, 8.412], [8.047, 4.34, 6.032], [5.424, 2.724, 8.999], [7.188, 3.207, 6.754], [5.518, 9.542, 5.725], [3.602, 2.213, 21.164], [0.102, 0.742, 22.557], [7.01, 4.644, 15.692], [7.098, 2.212, 21.169], [5.347, 4.7, 22.934], [5.353, 7.141, 22.985], [8.838, 8.795, 19.394], [5.354, 9.949, 22.93], [1.067, 2.499, 15.49], [0.413, 5.946, 16.759], [8.943, 3.542, 19.385], [3.538, 10.081, 18.796], [0.028, 3.436, 17.426], [0.036, 4.891, 18.866], [0.099, 4.74, 20.977], [0.096, 7.464, 21.172], [0.107, 9.991, 20.973], [5.903, 0.249, 15.405], [1.854, 9.946, 22.928], [1.806, 7.394, 17.633], [3.599, 4.741, 20.979], [3.739, 4.734, 18.826], [0.1, 2.215, 21.171], [6.929, 5.216, 18.856], [1.202, 0.195, 14.828], [3.6, 7.461, 21.175], [8.848, 4.7, 22.933], [7.085, 8.139, 14.388], [7.104, 7.46, 21.166], [0.062, 4.369, 15.393], [8.992, 7.215, 16.71], [8.642, 0.388, 14.907], [1.854, 1.888, 22.981], [3.603, 0.742, 22.556], [8.68, 2.227, 17.811], [8.846, 7.144, 22.992], [5.111, 8.047, 15.622], [8.869, 0.811, 19.224], [10.123, 0.615, 17.08], [3.606, 9.986, 20.974], [7.1, 5.994, 22.561], [8.848, 3.33, 21.459], [5.342, 3.651, 19.358], [1.915, 8.75, 19.302], [1.906, 5.954, 18.96], [0.114, 8.463, 17.498], [7.099, 0.744, 22.56], [8.85, 8.58, 21.457], [1.731, 0.713, 18.754], [1.848, 4.696, 22.933], [8.854, 9.953, 22.925], [5.128, 6.112, 18.738], [1.943, 2.311, 17.537], [1.849, 8.577, 21.457], [8.958, 6.091, 18.649], [7.681, 8.993, 17.027], [3.431, 8.786, 17.19], [5.348, 1.893, 22.987], [5.349, 3.332, 21.459], [5.353, 8.578, 21.458], [1.844, 7.139, 22.987], [7.101, 9.99, 20.976], [0.095, 5.992, 22.562], [7.265, 9.969, 18.817], [1.928, 3.419, 19.248], [1.851, 3.33, 21.457], [3.597, 5.992, 22.564], [3.326, 4.2, 13.658], [8.848, 1.893, 22.986], [7.101, 4.738, 20.978], [10.489, 10.02, 18.848], [8.864, 5.416, 15.341], [3.175, 3.853, 16.904], [5.452, 1.462, 16.535], [7.094, 6.241, 16.94], [8.848, 1.74, 14.661], [3.162, 6.73, 16.236], [5.454, 3.122, 15.637], [7.264, 9.742, 15.458], [7.29, 3.802, 17.496], [10.216, 10.086, 15.565], [3.957, 7.815, 16.314], [8.618, 2.742, 15.571], [3.747, 3.382, 15.15], [6.862, 1.188, 17.696], [8.084, 3.704, 12.036], [3.983, 1.219, 17.633], [5.954, 7.284, 14.886], [5.374, 9.306, 19.239], [9.572, 8.476, 15.248], [3.146, 1.679, 15.042], [1.811, 1.395, 14.985]]}, "structure_after_r2SCAN": {"cell_angstrom": [10.5, 10.5, 28.0], "elements": "Si O O O O Si Si O O O Si O Si O O Si Si O Si Si O O O O O O O Si O O Si O O O O O O O Si O Si Si O O Si O Si O O O O Si O O O O Si O O O Si O O Si O O Si O O Si Si Si O Hf Hf O O O O O O O O Hf O Hf O O O O O Hf O Hf O Hf O O O O O Hf Hf O O Hf Hf O O O O O Hf Hf O O O O Hf Hf O O O O Hf Hf O O O O Hf Hf O O Hf Hf O Hf Hf O O O Hf O O Al O B O O Al O Al B O Al O O O B O O O B", "tags": "00000101101101110010101010110010110000110110010101101101111000011010010022122212111111222121212112212111221211122211112212211211122222211221221111111111111111111111", "positions_angstrom": [[2.89, 8.423, 5.583], [7.888, 6.806, 5.932], [8.286, 2.009, 6.91], [9.665, 8.575, 5.435], [4.387, 8.602, 5.008], [9.07, 2.251, 11.923], [6.776, 9.222, 8.465], [4.136, 3.434, 9.53], [1.149, 4.791, 13.443], [8.072, 8.752, 7.601], [10.281, 8.71, 11.046], [9.817, 7.724, 9.796], [1.938, 3.24, 6.65], [7.319, 10.51, 9.3], [8.56, 6.226, 12.789], [9.212, 6.223, 9.579], [1.843, 8.073, 8.124], [3.144, 2.26, 6.171], [7.929, 7.712, 12.723], [1.388, 6.0, 6.125], [6.116, 2.086, 10.318], [4.971, 0.527, 5.418], [1.115, 8.219, 11.846], [1.742, 9.541, 5.226], [10.043, 5.272, 10.661], [8.966, 5.626, 8.12], [7.786, 5.92, 10.37], [8.658, 5.183, 11.56], [0.643, 9.047, 7.583], [0.4, 2.81, 6.346], [0.432, 1.152, 9.883], [2.182, 4.626, 5.887], [3.96, 8.385, 11.44], [6.251, 6.005, 14.434], [7.006, 9.18, 5.173], [5.868, 2.868, 5.862], [1.496, 6.551, 7.657], [10.315, 5.756, 5.828], [2.524, 7.655, 11.226], [6.023, 8.29, 9.57], [8.16, 8.385, 6.007], [6.814, 0.697, 10.688], [8.005, 1.066, 11.705], [10.125, 0.452, 5.956], [8.85, 5.644, 6.496], [2.012, 1.557, 9.893], [0.329, 9.528, 6.045], [2.24, 7.965, 9.649], [4.987, 1.571, 7.922], [10.144, 2.272, 10.749], [2.75, 6.182, 11.802], [9.874, 1.693, 6.927], [10.612, 10.181, 10.468], [5.798, 10.179, 11.402], [2.157, 7.042, 5.148], [6.472, 7.727, 12.04], [5.514, 8.612, 11.093], [2.183, 3.815, 11.126], [8.985, 8.737, 12.052], [5.635, 9.435, 7.338], [4.702, 1.822, 6.329], [6.578, 3.609, 8.224], [3.113, 8.473, 7.2], [2.468, 4.716, 12.476], [9.839, 1.992, 13.302], [1.97, 3.516, 8.235], [2.556, 3.112, 9.72], [10.328, 1.296, 8.412], [8.047, 4.34, 6.032], [5.459, 2.707, 8.997], [7.188, 3.207, 6.754], [5.518, 9.542, 5.725], [4.1, 2.331, 20.9], [0.599, 0.861, 22.293], [7.414, 4.664, 15.441], [7.595, 2.331, 20.905], [5.845, 4.818, 22.67], [5.85, 7.259, 22.721], [9.378, 8.896, 19.115], [5.851, 10.068, 22.666], [1.483, 2.546, 15.223], [0.802, 6.072, 16.554], [9.428, 3.656, 19.126], [4.024, 10.169, 18.546], [0.523, 3.534, 17.205], [0.499, 5.012, 18.62], [0.596, 4.859, 20.713], [0.594, 7.582, 20.908], [0.605, 10.11, 20.709], [6.359, 0.275, 15.149], [2.352, 10.065, 22.664], [2.203, 7.519, 17.364], [4.097, 4.859, 20.714], [4.194, 4.839, 18.568], [0.598, 2.333, 20.907], [7.371, 5.299, 18.596], [1.628, 0.187, 14.722], [4.098, 7.58, 20.91], [9.346, 4.818, 22.668], [7.455, 8.129, 14.276], [7.602, 7.578, 20.902], [0.459, 4.391, 15.234], [9.381, 7.225, 16.424], [9.12, 0.355, 14.831], [2.352, 2.007, 22.716], [4.1, 0.861, 22.291], [9.148, 2.304, 17.59], [9.344, 7.263, 22.728], [5.533, 8.093, 15.497], [9.324, 0.916, 19.021], [10.603, 0.796, 16.895], [4.104, 10.105, 20.71], [7.598, 6.112, 22.297], [9.346, 3.448, 21.195], [5.819, 3.769, 19.089], [2.343, 8.849, 19.042], [2.367, 6.066, 18.686], [0.655, 8.794, 17.04], [7.597, 0.863, 22.296], [9.347, 8.698, 21.193], [2.241, 0.824, 18.533], [2.345, 4.815, 22.669], [9.352, 10.071, 22.661], [5.578, 6.214, 18.442], [2.407, 2.386, 17.286], [2.347, 8.696, 21.192], [9.401, 6.193, 18.395], [8.146, 9.027, 16.815], [3.835, 8.888, 16.954], [5.846, 2.011, 22.723], [5.847, 3.45, 21.195], [5.851, 8.696, 21.194], [2.342, 7.257, 22.722], [7.598, 10.108, 20.712], [0.593, 6.111, 22.298], [7.754, 10.047, 18.567], [2.424, 3.516, 18.99], [2.348, 3.449, 21.193], [4.095, 6.11, 22.3], [3.654, 4.187, 13.446], [9.346, 2.011, 22.722], [7.599, 4.856, 20.714], [10.98, 10.177, 18.611], [9.269, 5.408, 15.136], [3.638, 3.926, 16.643], [5.926, 1.489, 16.277], [7.504, 6.302, 16.664], [9.315, 1.685, 14.528], [3.518, 6.844, 15.974], [5.892, 3.124, 15.364], [7.708, 9.763, 15.258], [7.738, 3.874, 17.244], [10.702, 9.974, 15.522], [4.343, 7.903, 16.099], [9.107, 2.744, 15.379], [4.167, 3.398, 14.921], [7.347, 1.237, 17.428], [8.315, 3.698, 12.063], [4.501, 1.283, 17.414], [6.332, 7.29, 14.771], [5.861, 9.392, 18.983], [9.957, 8.431, 14.962], [3.555, 1.695, 14.912], [2.214, 1.398, 14.816]]}, "run_times": ["melt and quench of 2 cells with the learned potential PET-MAD, 64 runs (164 atoms): 2,103 to 6,297 s each on 4 vCPUs (AMD EPYC, Intel Xeon).", "r²SCAN relaxation, 128 runs (164 atoms): 118 to 925 s each on 16 vCPUs (AMD EPYC, Intel Xeon).", "HSE06 single point, 4 runs (164 atoms): 369 to 558 s each on 16 vCPUs (AMD EPYC)."]}